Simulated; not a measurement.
{"material": "CoAl(110) on BN(110) (zinc blende structure)", "family": "metal films on covalent crystals", "design": {"metal": "CoAl(110)", "substrate": "cBN(110)"}, "interface": "CoAl(110) on BN(110) (zinc blende structure)", "metal_structure": "caesium chloride", "model": "A clean film on a clean face, at 0 K. It is strained to a common cell with at least six of its atoms to a layer, and never to a smaller one or a multiple of that, even where the two lattices match, so it usually meets the face at many different sites. The work of adhesion is the work to part them, or twice the metal's surface energy if that is less. The contact angle follows from it by the Young–Dupré equation.", "method": "r²SCAN+rVV10 with PAW at 450 eV, in the DFT code. The learned potential PET-MAD searched for the face's reconstruction and the film's placing, and DFT relaxed the lowest that it found, with the ceramic's lower half held and the film's outer layers rigid. There is no dipole correction. Each material's crystal and surface energy, and an insulator's band edges, were calculated once beforehand, and aren't among this design's timed runs.", "check_against_measurements": {"summary": "This method failed its check. The work of adhesion was compared with published wetting, mostly read at second hand. Nearly all is of liquid drops, whose works were divided by 0.78, the median ratio of the liquids' measured tensions to the calculated surface energies. On 27 pairs, changes were 0.65 J/m² off, where 0.45 was allowed and predicting none gives 0.61, and the values were 0.7 J/m² too high on average, perhaps because the measured faces were oxidised. Changes of metal on one crystal were 0.44 off, against 0.70, and changes of crystal 0.92, against 0.36. The angle was not scored, and the height and the barrier are unchecked. Only six of the listed crystals were compared, and no film of Sb, Bi or a compound.", "properties": {}}, "known_limit": "The work to part is the strained film's, while the metal's surface energy is the unstrained one. The contact angle, the cap on the work of adhesion and any interface energy therefore mix the two, and may be biased where the strain changes the film's area by over 5%, as it does in this cell. The size of that bias wasn't calculated.", "warnings": ["The film is perfectly ordered, and none of its elements is let gather at a face. Its contact angle is only formal."], "work_of_adhesion_J_per_m2": 2.15, "work_to_part_J_per_m2": 2.15, "work_to_part_before_sides_relax_J_per_m2": 3.49, "work_to_part_by_PET_MAD_J_per_m2": 1.48, "given_back_as_sides_relax_J_per_m2": {"film": 0.22, "ceramic": 1.11}, "contact_angle_degrees": 101, "metal_surface_energy_J_per_m2": 2.67, "ceramic_surface_energy_mean_of_both_faces_J_per_m2": 3.31, "first_layer_above_highest_ceramic_atom_angstrom": 1.77, "first_layer_to_nearest_ceramic_atom": {"Al–B": {"least_angstrom": 2.29, "mean_angstrom": 2.34, "film_atoms": 3, "film_atoms_near_the_least": 3, "near_means_within_angstrom": 0.35}, "Al–N": {"least_angstrom": 1.95, "mean_angstrom": 2.17, "film_atoms": 3, "film_atoms_near_the_least": 2, "near_means_within_angstrom": 0.35}, "Co–B": {"least_angstrom": 2.12, "mean_angstrom": 2.16, "film_atoms": 3, "film_atoms_near_the_least": 3, "near_means_within_angstrom": 0.35}, "Co–N": {"least_angstrom": 1.95, "mean_angstrom": 2.12, "film_atoms": 3, "film_atoms_near_the_least": 2, "near_means_within_angstrom": 0.35}}, "in_the_top_angstrom_of_a_cell_of_the_bare_face": "1 N and 1 B", "area_angstrom2": 36.8, "film_principal_strains": [0.0451, 0.0451], "angle_as_laid_between_film_shortest_in_plane_bond_and_face_shortest_repeat_degrees": 0.0, "k_mesh": [5, 4, 1], "electron_barrier_with_HSE06_edges_eV": 3.05, "ceramic_HSE06_gap_on_its_mesh_eV": 5.8, "barrier_range_over_the_middle_atoms_eV": 0.26, "barrier_definition": "The bulk's HSE06 conduction edge, lined up on the electrostatic potential at the slab's middle atoms, less the slab's r²SCAN+rVV10 Fermi level. The range is the span of those atoms' line-ups. That span is between single sites of a thin, relaxed slab, and isn't the mean's error. In 173 test designs the innermost atoms alone moved the mean by at most about 0.25 eV.", "bulk_HSE06_and_r2SCAN_edges_seconds_on_16_CPUs": 7, "crystals": ["CoAl is indexed in Pm-3m, with a = 2.818 Å, as DFT relaxed it. It started from the Materials Project's entry mp-284, which PET-MAD relaxed first."], "structure_relaxed_by_PET_MAD": {"cell_angstrom": [[5.101, 0.0, 0.0], [0.0, 7.213, 0.0], [0.0, 0.0, 26.334]], "elements": ["B", "B", "B", "B", "N", "N", "N", "N", "B", "B", "B", "B", "N", "N", "N", "N", "B", "B", "B", "B", "N", "N", "N", "N", "B", "B", "B", "B", "N", "N", "N", "N", "B", "B", "B", "B", "N", "N", "N", "N", "B", "B", "B", "B", "N", "N", "N", "N", "B", "B", "B", "B", "N", "N", "N", "N", "Al", "Al", "Al", "Co", "Co", "Co", "Al", "Al", "Al", "Co", "Co", "Co", "Al", "Al", "Al", "Co", "Co", "Co", "Al", "Al", "Al", "Co", "Co", "Co"], "positions_angstrom": [[1.276, 1.615, 5.712], [1.276, 5.222, 5.712], [3.826, 1.615, 5.712], [3.826, 5.222, 5.712], [0.0, 0.953, 5.5], [0.0, 4.559, 5.5], [2.551, 0.953, 5.5], [2.551, 4.559, 5.5], [0.0, 7.201, 6.72], [0.0, 3.594, 6.72], [2.55, 7.201, 6.72], [2.55, 3.594, 6.72], [1.275, 2.718, 6.745], [1.275, 6.325, 6.745], [3.826, 2.718, 6.745], [3.826, 6.325, 6.745], [1.275, 1.793, 8.065], [1.275, 5.4, 8.065], [3.826, 1.793, 8.065], [3.826, 5.4, 8.065], [0.0, 0.895, 8.053], [0.0, 4.502, 8.053], [2.55, 0.895, 8.053], [2.55, 4.502, 8.053], [0.0, 0.0, 9.327], [0.0, 3.607, 9.327], [2.55, 0.0, 9.327], [2.55, 3.607, 9.327], [1.275, 2.705, 9.327], [1.275, 6.312, 9.327], [3.825, 2.705, 9.327], [3.825, 6.312, 9.327], [1.275, 1.798, 10.595], [1.277, 5.409, 10.592], [3.828, 1.802, 10.591], [3.822, 5.402, 10.593], [-0.002, 0.898, 10.609], [-0.0, 4.51, 10.603], [2.555, 0.904, 10.611], [2.548, 4.506, 10.604], [-0.001, 7.188, 11.884], [0.018, 3.604, 11.881], [2.547, 7.211, 11.888], [2.548, 3.588, 11.885], [1.27, 2.71, 11.885], [1.283, 6.338, 11.874], [3.823, 2.72, 11.89], [3.826, 6.32, 11.908], [1.21, 1.729, 13.068], [1.318, 5.41, 13.106], [3.828, 1.716, 13.033], [3.843, 5.278, 13.052], [-0.043, 0.923, 13.098], [0.062, 4.53, 13.098], [2.512, 0.925, 13.168], [2.568, 4.517, 13.092], [2.575, 1.792, 15.037], [4.342, 6.633, 15.032], [0.745, 4.105, 14.914], [3.288, 4.388, 14.918], [5.159, 1.717, 14.889], [1.757, 6.565, 14.931], [4.216, 2.999, 16.864], [0.859, 0.578, 16.905], [2.52, 5.408, 16.906], [1.652, 2.982, 16.88], [3.409, 0.597, 16.904], [5.091, 5.364, 16.873], [2.534, 1.782, 18.842], [4.234, 6.591, 18.842], [0.834, 4.186, 18.842], [3.384, 4.186, 18.842], [5.084, 1.782, 18.842], [1.684, 6.591, 18.842], [4.234, 2.984, 20.834], [0.834, 0.58, 20.834], [2.534, 5.389, 20.834], [1.684, 2.984, 20.834], [3.384, 0.58, 20.834], [5.084, 5.389, 20.834]]}, "structure_relaxed_by_DFT": {"cell_angstrom": [[5.101, 0.0, 0.0], [0.0, 7.213, 0.0], [0.0, 0.0, 26.334]], "elements": ["B", "B", "B", "B", "N", "N", "N", "N", "B", "B", "B", "B", "N", "N", "N", "N", "B", "B", "B", "B", "N", "N", "N", "N", "B", "B", "B", "B", "N", "N", "N", "N", "B", "B", "B", "B", "N", "N", "N", "N", "B", "B", "B", "B", "N", "N", "N", "N", "B", "B", "B", "B", "N", "N", "N", "N", "Al", "Al", "Al", "Co", "Co", "Co", "Al", "Al", "Al", "Co", "Co", "Co", "Al", "Al", "Al", "Co", "Co", "Co", "Al", "Al", "Al", "Co", "Co", "Co"], "positions_angstrom": [[1.276, 1.615, 5.712], [1.276, 5.222, 5.712], [3.826, 1.615, 5.712], [3.826, 5.222, 5.712], [0.0, 0.953, 5.5], [0.0, 4.559, 5.5], [2.551, 0.953, 5.5], [2.551, 4.559, 5.5], [0.0, 7.201, 6.72], [0.0, 3.594, 6.72], [2.55, 7.201, 6.72], [2.55, 3.594, 6.72], [1.275, 2.718, 6.745], [1.275, 6.325, 6.745], [3.826, 2.718, 6.745], [3.826, 6.325, 6.745], [1.275, 1.793, 8.065], [1.275, 5.4, 8.065], [3.826, 1.793, 8.065], [3.826, 5.4, 8.065], [0.0, 0.895, 8.053], [0.0, 4.502, 8.053], [2.55, 0.895, 8.053], [2.55, 4.502, 8.053], [0.0, 0.0, 9.327], [0.0, 3.607, 9.327], [2.55, 0.0, 9.327], [2.55, 3.607, 9.327], [1.275, 2.705, 9.327], [1.275, 6.312, 9.327], [3.825, 2.705, 9.327], [3.825, 6.312, 9.327], [1.274, 1.794, 10.602], [1.277, 5.406, 10.602], [3.828, 1.799, 10.601], [3.821, 5.399, 10.606], [-0.002, 0.897, 10.606], [-0.0, 4.507, 10.598], [2.555, 0.902, 10.607], [2.547, 4.503, 10.605], [-0.004, 7.184, 11.89], [0.021, 3.605, 11.887], [2.548, 7.21, 11.892], [2.549, 3.58, 11.898], [1.269, 2.698, 11.884], [1.284, 6.339, 11.873], [3.825, 2.714, 11.891], [3.824, 6.32, 11.902], [1.205, 1.728, 13.079], [1.321, 5.416, 13.109], [3.826, 1.736, 13.057], [3.851, 5.294, 13.094], [-0.049, 0.919, 13.11], [0.07, 4.528, 13.088], [2.51, 0.928, 13.17], [2.573, 4.521, 13.086], [2.553, 1.817, 15.019], [4.318, 6.649, 14.998], [0.687, 4.121, 14.893], [3.216, 4.419, 14.921], [5.149, 1.735, 14.885], [1.731, 6.593, 14.922], [4.187, 3.019, 16.84], [0.833, 0.598, 16.885], [2.478, 5.44, 16.893], [1.62, 3.016, 16.852], [3.386, 0.618, 16.879], [5.048, 5.38, 16.861], [2.503, 1.808, 18.811], [4.203, 6.617, 18.811], [0.803, 4.212, 18.811], [3.353, 4.212, 18.811], [5.053, 1.808, 18.811], [1.653, 6.617, 18.811], [4.203, 3.01, 20.804], [0.803, 0.606, 20.804], [2.503, 5.415, 20.804], [1.653, 3.01, 20.804], [3.353, 0.606, 20.804], [5.053, 5.415, 20.804]]}, "run_times": ["search of a film's placings with PET-MAD (80 atoms): 52 s on 16 vCPUs (AMD EPYC).", "r²SCAN+rVV10 relaxation of a slab, 5 runs (24 to 80 atoms): 22 to 235 s each on 16 vCPUs (AMD EPYC, Intel Xeon).", "r²SCAN+rVV10 levels of a slab (80 atoms): 35 s on 16 vCPUs (Intel Xeon)."]}